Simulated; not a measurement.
{"fragment": "CH2N(C)CH2", "formula": "C3H4N", "face": "δ-Ni₂Si(100)", "about": "Part of a network of reactions for the thermal atomic layer deposition of Ni2Si on itself. The slab was cut from the crystal at rev-vdW-DF2's lattice (a = 5.016, b = 3.715, c = 7.040 Å), and is 6.9 Å thick, with its lowest 44% of atoms held and Ni outermost. In rev-vdW-DF2 it had the lowest surface energy, by only 1 to 3%, of 57 endings of 9 low-index faces that aren't polar, each in its smallest cell, at chemical potentials midway between those of the film's equilibria with its two neighbouring solids. In rev-vdW-DF2's tests of this slab with Cl, CO and an adatom, a finer k-mesh than the energies' moved an energy of adsorption by up to 0.007 eV (0.5%), a wider cell (where the site was the same) by 0.009 eV (0.7%), and more held layers by 0.07 eV (5.0%), where the percentages are of those energies' mean size. The film is taken to be this form of the crystal, though it may grow in another, or be amorphous.", "method": "Plane-wave PAW DFT. rev-vdW-DF2 made the structures and vibrations, from starts that learned potentials proposed, and r²SCAN+rVV10, optB88-vdW and RPBE are single points on those structures. optB88-vdW is close kin to rev-vdW-DF2, so their agreement shows little, and RPBE has no dispersion, so it binds large fragments too weakly. A star marks what is adsorbed. Each fragment is alone in its cell on a clean face, where a film that grows is crowded and rough. Energies are electronic, with no zero-point energy unless they say so. The slab is Ni48Si24, with its lowest 32 atoms held, in a cell of 1.05 nm² by 22.5 Å, with a dipole correction. Its k-mesh is 2×2 shifted for structures and 3×3 for energies, which are extrapolated from a Gaussian smearing of 0.2 eV. Each energy had a search for lower electronic states. rev-vdW-DF2's also tested for a magnet, and the other methods have spin only where it found one. Free molecules and solids were relaxed in rev-vdW-DF2 too, in cells and meshes of their own, and each method has one cutoff for them and the slab. Atoms count as bonded within 1.22 times the sum of their covalent radii plus 0.1 Å, and hollows of different stacking aren't told apart. Wavenumbers are with the slab held still, so by the reduced mass the stretch of a bond to one of its atoms is too low, by up to about half where that atom is much the lighter.", "search": "The learned potential PET-MAD relaxed 112 starts, which were made by docking it at random sites. It then tried 64 changes to the lowest. Another learned potential relaxed 144 more starts. DFT relaxed 3 of the proposed structures.", "known_errors": ["Against 9 binding energies of H, O and small molecules on Ru, Rh and Ir, derived from measurements, the mean absolute error was 0.33 eV (29% of the mean size) in rev-vdW-DF2, 0.49 (43%) in r²SCAN+rVV10, 0.33 (29%) in optB88-vdW and 0.29 (25%) in RPBE. In rev-vdW-DF2, all of them were too strong. RPBE's error is mostly that of NH₃ and two alkanes, which it binds too weakly or not at all. In rev-vdW-DF2, 7 differences between them of over 0.2 eV (0.61 on average) were 25% off, and 100% had the right sign. So rev-vdW-DF2 missed our pass mark (0.2 eV and 25%, with differences under 50% off and 85% right in sign). Trends between faces are barely tested. No measured case had a halogen, a precursor or a large ligand, or was on Mo or a compound.", "A random 75 early fragments were searched again, about three times as hard and from another seed. In rev-vdW-DF2 that found a state over 0.1 eV lower (3% of a mean formation energy) in 6 of them, by at most 0.8 eV. The larger ones among them had had about 50 to 65 starts on PET-MAD, where later ones have 112."], "first_starts_that_became_something_else_on_PET-MAD": {"cyclo[CCH2N(CH2)]*": 11, "cyclo[CH2CH2N(C)]*": 2, "CH2NC* + CH2*": 1}, "formation_energy_eV": {"reaction": "3 CH4(g) + NH3(g) → CH2N(C)CH2* + 5.5 H2(g)", "rev-vdW-DF2": 4.5, "r²SCAN+rVV10": 4.91, "optB88-vdW": 4.53, "RPBE": 6.11, "range": "1.61 eV, 32% of their mean size (0.41 eV without RPBE)", "signs": "agree"}, "in_rev-vdW-DF2": {"bonded": "C to 3 Ni and 1 Si; C to 1 Si (×2)", "bonds_to_the_slab_Å": {"C1–Ni(s)": [1.93, 1.93, 2.04], "C1–Si(s)": [1.95], "C3–Si(s)": [2.03], "C6–Si(s)": [2.03]}, "own_bonds_Å": {"C1–N2": 1.4, "N2–C3": 1.44, "C3–H4": 1.1, "C3–H5": 1.1, "N2–C6": 1.44, "C6–H7": 1.1, "C6–H8": 1.1}, "bader_charge_e": -1.72, "bader_charges_e": {"C1": -0.55, "N2": -1.01, "C3": -0.16, "H4": 0.05, "H5": 0.03, "C6": -0.16, "H7": 0.05, "H8": 0.03}, "work_function_eV": {"clean": 4.95, "with_it": 4.42}, "d_band_centre_of_the_bonded_atoms_when_clean_eV": -1.65, "largest_move_of_a_slab_atom_Å": 0.69, "wavenumbers_cm-1": "164 206 283 335 417 441 486 576 642 661 713 888 1009 1021 1088 1111 1233 1248 1378 1404 2938 2941 3001 3007", "poses_and_their_eV_above_it_on_the_structures_mesh": [["C to 3 Ni and 1 Si; C to 1 Si (×2)", 0.0], ["C to 2 Ni and 1 Si; C to 1 Ni (×2)", 0.05], ["C to 1 Ni and 1 Si; C to 1 Ni; C to 1 Si", 0.49]], "structure_Å": "C1 0.00 0.00 0.03; N2 0.60 0.63 1.13; C3 0.16 1.99 1.35; H4 -0.85 2.02 1.77; H5 0.86 2.52 2.01; C6 1.98 0.27 1.34; H7 2.06 -0.75 1.76; H8 2.47 0.98 2.01; Ni(s) 0.57 0.60 -1.83; Si(s) -1.34 -1.42 0.01; Ni(s) 0.90 -1.53 -0.73; Ni(s) -1.58 0.82 -0.73; Si(s) 0.03 2.70 -0.55; Si(s) 2.70 0.17 -0.55"}, "run_times": ["a search for a fragment's poses with the learned potential PET-MAD (80 atoms): 722 s on 16 vCPUs (Intel Xeon).", "relaxations with a learned potential, and not DFT (80 atoms): 16 s on one shared H100.", "rev-vdW-DF2 relaxation of a slab, 4 runs (72 to 80 atoms): 23 to 72 s each on 16 vCPUs (AMD EPYC).", "rev-vdW-DF2 single point on a slab, with a search for lower electronic states, 4 runs (72 to 80 atoms): 21 to 524 s each on 16 vCPUs (AMD EPYC, Intel Xeon).", "r²SCAN+rVV10 single point on a slab, with a search for lower electronic states, 2 runs (72 to 80 atoms): 89 to 138 s each on 16 vCPUs (AMD EPYC).", "optB88-vdW single point on a slab, with a search for lower electronic states, 2 runs (72 to 80 atoms): 32 to 45 s each on 16 vCPUs (AMD EPYC).", "RPBE single point on a slab, with a search for lower electronic states, 2 runs (72 to 80 atoms): 26 to 48 s each on 16 vCPUs (AMD EPYC).", "rev-vdW-DF2 force constants of an adsorbate by finite differences in the DFT code, 2 runs (80 atoms): 629 to 686 s each on 16 vCPUs (Intel Xeon)."]}